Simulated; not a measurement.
{"formula": "Ca2Mo3O8", "space_group": "P6_3mc", "property": "refractive index and optical absorption", "method": {"name": "r²SCAN+U by independent particles, moved to HSE06's gap, without excitons, local fields, phonons or spin–orbit coupling", "program": "dft", "known_error": "We have no test on magnets, and in our tests on 54 other crystals with direct gaps over 1.2 eV, it missed the refractive index measured below the gap by 3% on average."}, "notes": ["Those differ slightly, which adds to the error of any difference between the runs, and can by itself fail a check.", "In a magnet one shift for all transitions is crude, and those within an ion's own shell, which colour many such crystals, are missing. Its magnetic order, with its orbitals, has less symmetry than the given structure, and so adds to any difference between polarisations. Domains, or warmth, would average that part out.", "The onsets share the error of HSE06's gap. In our one test on a magnet of a 4d or 5d metal HSE06's gap was about 2 eV wider than the measured one, and in 44 magnetic insulators of 3d metals it missed by 0.7 eV on average.", "The remaining notes are on the crystal's structure and ground state.", "The gap in r²SCAN+U may be too narrow, but a U on Mo or W can also open a gap in a crystal that is really a metal.", "r²SCAN+U can choose the wrong magnetic order, or give one to a crystal that really has none."], "caution": "Some of these results are doubtful; see the notes after them.", "structure": {"cell": {"a": 6.361, "c": 10.209}, "sites": [["Ca", "2b", "1/3", "2/3", 0], ["Ca", "2b", "1/3", "2/3", 0.3851], ["Mo", "6c", 0.1645, 0.8355, 0.6684], ["O", "2a", 0, 0, 0.0657], ["O", "2b", "1/3", "2/3", 0.7774], ["O", "6c", 0.1623, 0.8377, 0.2522], ["O", "6c", 0.4732, 0.5268, 0.5577]], "relaxed_in": "r²SCAN+U (U = 2.7 eV on Mo)", "starting_structure": "a calculated one from the Alexandria database"}, "values": {"refractive_index_at_long_wavelengths": 2.15, "electronic_permittivity": 4.6, "refractive_index_at_589_nm": 2.27, "refractive_index_at_589_nm_by_polarisation": {"across c": 2.39, "along c": 2.01}, "birefringence_at_long_wavelengths": 0.276, "birefringence_at_589_nm": 0.424, "abbe_number": null, "onset_of_direct_absorption_at_1_per_μm_eV": 1.86, "onset_above_band_gap_eV": 0.03, "onset_of_direct_absorption_at_10_per_μm_eV": 3.94, "direct_absorption_at_589_nm_per_μm": 0.17, "efficiency_of_an_ideal_solar_cell_0.5_μm_thick_by_direct_absorption_percent": 18.8}, "ground_state": {"method": "r²SCAN+U", "program": "dft", "energy_above_hull_meV_per_atom": 84, "magnetic_order": "antiferromagnetic"}, "notes_on_the_results": {"notes": ["Every transition is moved up by 0.31 eV, which makes the least direct gap 1.84 eV, as in HSE06. That is also its band gap, to within 0.02 eV.", "The transition across r²SCAN+U's least direct gap is forbidden or nearly so: its Kane energy 2|p|²/m is under 0.01 eV. The first transition at that point whose mean Kane energy is 1 eV or more lies 3.01 eV higher.", "Some polarisation reaches 1 per μm at 1.85 eV, and at 2.53 eV all of them do, a spread of 0.67 eV. By axis, it is first reached at 1.86 eV across c and 2.53 eV along c. In between, the strongest absorption falls back to 0.01 per μm, at 2.14 eV.", "Up to 9 eV, the mean ε₂, smoothed, has 5 peaks, of which the lowest in energy and the most prominent are 1.0 at 2.4 eV, 2.6 at 4.1 eV, 5.8 at 7.3 eV and 6.0 at 8.3 eV.", "Light of 589 nm lies above the direct gap, so the index there is the real part of a complex one, which we haven't tested and which can change fast with the wavelength. The mean index doesn't rise from 656 nm to 486, where it is 2.29 and 2.04, so it has no Abbe number.", "Sunlight (AM1.5G) offers 18.8 mA/cm² above the band gap of 1.83 eV, of which a film 500 nm thick on a mirror, with no reflection at its front, absorbs 13.4. With only the radiative loss of a perfect absorber with that gap, a film's efficiency would be 18.8%.", "The order of its spins splits polarisations that the given structure makes alike, so the spread of the onsets is unsure, and the birefringence may owe something to that order.", "HSE06 can hold up moments and open a false gap in a compound of a 4d or 5d metal that is really a metal, as many ruthenates and molybdates are.", "The remaining notes are on the crystal's structure and ground state.", "Another structure of this formula, one from the Materials Project in space group P-1, lies 36 meV per atom below the crystal.", "In its magnetic order, a distortion strains the crystal by up to 0.5% and shifts atoms by up to 0.03 Å, which is averaged out in the structure that is given.", "A U works against bonds between atoms of Mo or W, and favours moments in their place: in our tests with r²SCAN, it removed the pairs of MoO₂'s measured structure, and took the real La₂Mo₂O₇ from 9 to 67 meV per atom above the hull. Here such atoms have moments and lie near enough to bond, so those moments, the structure and any gap may be false, and the crystal may seem more stable than it is."]}, "run_times": {"this_property": ["HSE06 single point with band energies (52 atoms, 12 k-points, bands at 7 k-points, spin-polarised): 3.2 min on 32 vCPUs (AMD EPYC).", "PBEsol+U single point, 2 runs (52 atoms, 4 k-points, spin-polarised): 26 to 33 s each on 4 vCPUs (AMD EPYC).", "PBEsol+U search for the lowest filling of the orbitals (52 atoms, 4 k-points, spin-polarised, light settings): 1.8 min on 16 vCPUs (AMD EPYC).", "HSE06 single point with band energies (52 atoms, 12 k-points, bands at 7 k-points, spin-polarised): 21 min on 32 vCPUs (AMD EPYC).", "r²SCAN+U single point with independent-particle optics, 2 runs (52 atoms, 72 k-points, spin-polarised): 9.4 min (1 k-point for the optics, 173 empty bands) and 2.5 h (253 empty bands) on 16 vCPUs (AMD EPYC).", "Together these used 55 vCPU-hours."]}}